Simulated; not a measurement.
{"formula": "Ag4Au2Bi3", "space_group": "C2/m", "property": "orbital make-up of the electronic states", "method": {"name": "r²SCAN, with Löwdin's projections of the states", "program": "our DFT code", "known_error": "In our tests on 61 crystals, our DFT code and VASP agreed within 0.05 eV on a centre and 1 point on a share nine times in ten, but another choice of orbitals often changes a share by 10 to 60% of itself, and typically moves a centre by 0.1 eV, or by 0.3 for an early metal's d and 0.7 for a metal's p."}, "notes": ["Our DFT code projects the states on free atoms' orbitals, made orthogonal by Löwdin's method, and our own script averages over energy, so counts and shares are approximate.", "A shell's centre is the mean energy of the middle 80% of its filled states, over all its element's atoms, and its marks are the means around their 10% and 90% points. Its count includes its share of the bonds, so a formally empty shell has one too.", "Energies are from the Fermi level, and states are counted down to −12 eV, or −17 for Bi 6s and Bi 6p. A shell may have gaps between its marks, so its centre is a mean and needn't be a level. Weight in a distant band can pull a mark far out, and the centre too.", "Densities of states are of both spins, and are converged to about 5%, except beside narrow peaks and in dips. Those at the Fermi level are averaged over about 0.1 eV, so beside a steep edge they take in its tail.", "The rest of the states lies in shells that aren't named, such as most elements' outer s, or in no orbital, as between the atoms. Most metals' empty p shells aren't projected on, so their neighbours' counts and shares take in part of that weight.", "These states are calculated without spin–orbit coupling, which would split Au 5d and Bi 6p."], "values": {"filled_shells": {"Ag 4d": {"electrons_per_atom": 9.8, "centre_eV": -4.81, "lower_mark_eV": -5.9, "upper_mark_eV": -3.6}, "Au 5d": {"electrons_per_atom": 9.7, "centre_eV": -4.59, "lower_mark_eV": -5.9, "upper_mark_eV": -3.2}, "Bi 6s": {"electrons_per_atom": 1.9, "centre_eV": -11.04, "lower_mark_eV": -12.3, "upper_mark_eV": -4.6}, "Bi 6p": {"electrons_per_atom": 3.4, "centre_eV": -3.16, "lower_mark_eV": -6.2, "upper_mark_eV": -0.6}}, "states_at_the_fermi_level_per_eV_per_atom": 0.37, "mean_states_per_eV_per_atom_in_ranges_from_the_fermi_level": {"−1.5 to 0 eV": 0.36, "−0.3 to 0 eV": 0.35, "0 to 0.3 eV": 0.37, "0 to 1.5 eV": 0.36}, "shares_at_the_fermi_level_percent": {"Bi 6p": 59, "Ag 4d": 7, "Au 5d": 5, "Bi 6s": 2, "the rest": 28}, "states_at_the_fermi_level_per_eV_per_atom_of_its_element": {"Ag 4d": 0.055, "Au 5d": 0.088, "Bi 6s": 0.021, "Bi 6p": 0.65}}, "structure": {"cell": {"a": 10.657, "b": 4.578, "c": 8.554, "beta": 105.02}, "sites": [["Ag", "4i", 0.0706, 0, 0.6703], ["Ag", "4i", 0.3041, 0, 0.9455], ["Au", "4i", 0.2638, 0, 0.2659], ["Bi", "2a", 0, 0, 0], ["Bi", "4i", 0.3761, 0, 0.6154]], "relaxed_in": "r²SCAN", "starting_structure": "a calculated one from the Alexandria database"}, "ground_state": {"method": "r²SCAN", "program": "our DFT code", "energy_above_hull_meV_per_atom": 137, "magnetic_order": "none"}, "notes_on_the_results": {"notes": ["Within 1.5 eV of the Fermi level the density of states, per eV and atom and averaged over about 0.1 eV, is highest (0.41) at +1.35 eV. Within 1.5 eV of the Fermi level it is lowest (0.30) at −0.85 eV."]}, "run_times": {"this_property": ["Our DFT code, r²SCAN single point with density of states (9 atoms, 405 k-points, 2,048-point k-mesh for the density of states): 76 s on 16 vCPUs (Intel Xeon)."]}}